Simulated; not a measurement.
{"formula": "CsDyZnS3", "space_group": "Cmcm", "property": "electric field gradients and quadrupole couplings", "method": {"name": "r²SCAN+rVV10", "program": "our DFT code", "known_error": "In our tests on 74 crystals, 83 quadrupole couplings of various elements lay typically 10% from the measured ones, and within 25% four times in five, though small ones can be far off."}, "notes": ["The gradients are for atoms at rest. Vzz is the tensor's principal value of largest size. A coupling is the size of eQVzz/h, for the isotope's tabulated quadrupole moment Q (Stone, IAEA, INDC(NDS)-0833, 2021). A site's number counts its element's sites in the structure's order.", "Any hyperfine field from the 4f moments of Dy is left out.", "The remaining notes are on the crystal's structure and ground state.", "Dy is calculated as trivalent, with its 4f electrons held in the core, so their moment and levels are left out. Its PAW file is pslibrary's, regenerated with an added f projector that was set by agreement with VASP.", "The gap in r²SCAN+rVV10 is usually too narrow, but the 4f levels that are left out, above all Pr's and Tb's, can really lie inside a wide gap, and make the real one narrower still."], "values": {"sites": {"Cs": {"Vzz_1e21_V_per_m2": 6.78, "asymmetry": 0.45, "isotope": "133Cs", "quadrupole_coupling_size_MHz": 0.562, "highest_NQR_line_MHz": 0.118}, "Dy": {"Vzz_1e21_V_per_m2": null}, "Zn": {"Vzz_1e21_V_per_m2": -4.69, "asymmetry": 0.05, "Vzz_axis": "along c", "isotope": "67Zn", "quadrupole_coupling_size_MHz": 13.8, "highest_NQR_line_MHz": 4.15}, "S1": {"Vzz_1e21_V_per_m2": 5.67, "asymmetry": 0.53, "isotope": "33S", "quadrupole_coupling_size_MHz": 9.51, "highest_NQR_line_MHz": 4.97}, "S2": {"Vzz_1e21_V_per_m2": 7.16, "asymmetry": 0.01, "isotope": "33S", "quadrupole_coupling_size_MHz": 12.0, "highest_NQR_line_MHz": 6.0}}}, "structure": {"cell": {"a": 3.981, "b": 15.272, "c": 10.502}, "sites": [["Cs", "4c", 0, 0.2611, 0.25], ["Dy", "4a", 0, 0, 0], ["Zn", "4c", 0, 0.5413, 0.25], ["S", "4c", 0, 0.9498, 0.25], ["S", "8f", 0, 0.384, 0.56]], "relaxed_in": "r²SCAN+rVV10", "starting_structure": "a calculated one, made by putting other elements into a structure from the Materials Project or the Crystallography Open Database and relaxing it with the learned potential PET-OMat"}, "ground_state": {"method": "r²SCAN+rVV10", "program": "our DFT code", "energy_above_hull_meV_per_atom": 0, "magnetic_order_without_4f_moments": "none"}, "notes_on_the_results": {"notes": ["In 10²¹ V/m², Vzz comes out as +6.8 (asymmetry 0.45) at Dy. That isn't given as a value, since the 4f electrons are frozen as a round shell, which leaves out their own gradient."]}, "run_times": {"this_property": ["Our DFT code, r²SCAN+rVV10 single point with electric field gradients (12 atoms, 120 k-points): 44 s on 4 vCPUs (Intel Xeon)."]}}